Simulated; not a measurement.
{"formula": "NbRh3", "space_group": "Pm-3m", "property": "thermal expansion", "method": {"name": "the quasi-harmonic approximation to first order (Grüneisen's relation), by finite displacements in r²SCAN", "program": "The DFT code for the forces and stresses, with our own scripts for the phonons and their sums", "known_error": "In our test of r²SCAN on 24 metals, mostly elements, the mean coefficient near 300 K was typically 10% from the measured one, and nine in ten were within 27%."}, "notes": ["The phonons are frozen waves at 3 special wavevectors, in supercells of up to 16 atoms, with the crystal pulled and pushed by up to 0.8%.", "The modes and the stiffness are kept as at 0 K, so above 300 K a real crystal's coefficient usually rises further than these do.", "The full quasi-harmonic approximation, which lets the crystal soften as it swells, is no surer than the first order. Here the full approximation takes each frequency as a straight line in the strain. In our test on seven cubic crystals, a fifth to a third of its rise over the first-order value came from that simplification.", "In our test, a finer set of wavevectors typically moved the Grüneisen parameter of a group of modes by under 0.1, but by up to 0.4, and its mean frequency by up to 6%.", "The listed modes are at the volume of 0 K, and their Grüneisen parameters are for pressure from all sides. A single mode's is less sure than a group's, above all at a low frequency.", "Left out are defects, melting and other changes of phase, and any anharmonicity beyond the modes' shift with strain.", "A mean coefficient is over the directions, and at one temperature unless a range is named. The bulk moduli are Reuss's bound. Those at 0 and 300 K are the static lattice's at those temperatures' volumes, so they have only the softening that comes from swelling. The modes are grouped by frequency, and their Grüneisen parameters are weighted by heat capacity. Those, the thermal pressures and any compliances are at the volume of 0 K with zero-point motion, and the mean coefficient is the thermal pressure over three times the modulus there.", "Wavevectors q are in the reciprocal axes of the conventional cell.", "The remaining notes are on the crystal's structure and ground state.", "A real form can lie above another if it is made at high pressure or temperature. DFT can also misrank two forms, as r²SCAN puts rutile above anatase, and hcp Co above bcc."], "caution": "The crystal's structure or ground state is in some doubt; see the notes after the results.", "values": {"mean_linear_expansion_at_300_K_1e-6_per_K": 7.9, "mean_linear_expansion_by_temperature_1e-6_per_K": {"100 K": 5.1, "200 K": 7.3, "300 K": 7.9, "400 K": 8.1, "500 K": 8.3, "700 K": 8.4, "1000 K": 8.6, "1300 K": 8.7}, "mean_linear_expansion_from_300_to_1000_K_1e-6_per_K": 8.3, "fully_quasi_harmonic_expansion_at_300_K_1e-6_per_K": 8.3, "electrons_part_of_expansion_1e-6_per_K": 0.1, "mean_gruneisen_parameter_at_300_K": 2.33, "mean_frequency_by_third_of_the_modes_cm-1": {"lowest": 131, "middle": 169, "highest": 214}, "gruneisen_parameter_by_third_of_the_modes": {"lowest": 2.1, "middle": 2.5, "highest": 2.5}, "part_of_mean_expansion_by_third_of_the_modes_1e-6_per_K": {"lowest": 2.4, "middle": 2.7, "highest": 2.7}, "thermal_pressure_at_300_K_MPa_per_K": 6.4, "zero_point_swelling_percent_of_volume": 0.31, "volume_at_300_K_Å3_per_atom": 14.56, "density_at_300_K_g_per_cm3": 11.45, "static_bulk_modulus_GPa": 273, "bulk_modulus_at_0_K_GPa": 269, "bulk_modulus_at_300_K_GPa": 264, "heat_capacity_at_constant_pressure_at_300_K_J_per_K_mol_atoms": 24.3, "specific_heat_at_300_K_J_per_g_K": 0.242, "electrons_part_of_heat_capacity_J_per_K_mol_atoms": 0.4, "calculated_wavevectors": [{"at": "q = (1/4, 0, 0)", "percent_of_zone": 25.0, "modes_as_cm-1_and_gruneisen_parameter": [[82, 1.8], [82, 1.8], [122, 2.0], [155, 3.4], [155, 3.4], [166, 2.6], [166, 2.6], [177, 2.41], [191, 2.11], [217, 2.44], [217, 2.44], [229, 2.45]]}, {"at": "q = (1/2, 1/4, 0)", "percent_of_zone": 50.0, "modes_as_cm-1_and_gruneisen_parameter": [[129, 1.9], [144, 1.8], [152, 2.2], [153, 2.2], [161, 2.1], [174, 2.86], [183, 1.68], [187, 3.14], [205, 2.38], [207, 2.3], [210, 2.47], [234, 2.16]]}, {"at": "q = (1/2, 1/2, 1/4)", "percent_of_zone": 25.0, "modes_as_cm-1_and_gruneisen_parameter": [[125, 2.3], [131, 2.1], [131, 2.1], [141, 2.3], [141, 2.4], [141, 2.4], [154, 1.5], [167, 1.8], [197, 3.33], [197, 3.33], [214, 2.87], [251, 2.3]]}]}, "measured": ["Measured: volume 14.43 Å³/atom (diffraction).", "Measured: volume 14.34 Å³/atom (diffraction)."], "structure": {"cell": {"a": 3.866}, "sites": [["Nb", "1a", 0, 0, 0], ["Rh", "3c", 0, 0.5, 0.5]], "relaxed_in": "r²SCAN", "starting_structure": "a measured one from the Crystallography Open Database"}, "ground_state": {"method": "r²SCAN", "program": "dft", "energy_above_hull_meV_per_atom": 7, "magnetic_order": "none"}, "notes_on_the_results": {"notes": ["The wavevectors were chosen by the learned potentials PET-OMAD and PET-MAD, which give 8.0 and 9.4 × 10⁻⁶/K for the mean coefficient at 300 K, on structures that the potentials relaxed and DFT didn't. In our tests such a set typically missed a denser one's mean coefficient by 1%, and one time in ten by 4%.", "No mode at these wavevectors has a negative Grüneisen parameter.", "In DFT the crystal has no imaginary mode at the wavevectors that were calculated for these numbers, near the volume that zero-point motion gives it. The electrons are smeared by 0.25 eV, which can hide an instability that comes from states near the Fermi level. The crystal is stable throughout the zone in the learned potentials PET-OMAD, PET-MAD and PET-OMat, on structures that the potentials relaxed and DFT didn't.", "A separate calculation of its harmonic spectrum, by frozen waves, found no imaginary mode at its own wavevectors.", "The remaining notes are on the crystal's structure and ground state.", "The crystal lies 7 meV per atom above another structure of this formula, one from the Materials Project in space group P6_3/mmc."]}, "run_times": {"this_property": ["The learned potential PET-OMAD, relaxation, and quasi-harmonic phonons in supercells (4-atom unit cell): 31 s on 4 vCPUs (AMD EPYC).", "The learned potential PET-MAD, relaxation, and quasi-harmonic phonons in supercells (4-atom unit cell): 47 s on 4 vCPUs (AMD EPYC).", "The learned potential PET-OMat, relaxation, and quasi-harmonic phonons in supercells (4-atom unit cell): 28 s on 4 vCPUs (AMD EPYC).", "r²SCAN single point, 6 runs (4 atoms, 2,916 k-points): 8 to 11 s each on 4 vCPUs (Intel Xeon), summing to 58 s.", "r²SCAN single point, 12 runs (16 atoms): from 10 s (140 k-points) to 40 s (144 k-points) on 16 vCPUs, summing to 5.1 min.", "Together these used 93 vCPU-minutes."]}}